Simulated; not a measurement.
{"property": "core-level binding energies and their shifts (XPS)", "surface": "bare Mo(110)", "species": "What this step leaves on the surface.", "step": "Further dissociation, on bare Mo(110): first SiH₂Cl₂ dissociates at its bond to Cl; and in this step the fragment gives Cl to the face", "equation": "SiH₂Cl* → SiH₂* + Cl*", "notation": "A star marks what is bound to the surface.", "molecules": ["SiH₂Cl₂, dichlorosilane (DCS)"], "structure_from": "r²SCAN+rVV10 in our DFT code relaxed it, after a search with a learned potential. In that functional the step's energy is -0.98 eV, where a negative one is downhill. That doesn't show that the step occurs, and the product may have lower forms.", "series": ["Core levels after a step on several surfaces: first SiH₂Cl₂ dissociates at its bond to Cl; and in this step the fragment gives Cl to the face, changing the surface", "Core levels after a step on bare Mo(110): SiH₂Cl₂ loses one Cl after another, the first as it arrives from the gas, changing the number of ligands already lost"], "slab": "The slab was cut from the bulk crystal, with 4 atomic layers. The lowest 2 are held at the bulk's places. Here its cell has 64 Mo, Si, 2 H and 2 Cl in all, on 1.12 nm², which makes 0.89 of the added species per nm².", "definition": "A binding energy is the energy that takes one electron out of that atom's core shell, with the other electrons relaxed and the nuclei held, as in the main line of an X-ray photoelectron spectrum (XPS). It counts from the Fermi level. For a shift from a gas, the clean face's work function is added. A shift is this line less the other, so that a positive one is a higher binding energy. Its initial-state part is the change in the depth of the shell's Kohn–Sham level without a hole, and its final-state part is the rest, which is negative where the hole is better screened. Satellites, multiplets and vibrations are left out.", "method": "Plane-wave PAW DFT in VASP 6.6.1, in r²SCAN, RPBE and PBEsol, all on that one structure, with a cutoff of 450 eV, real-space projectors, Gaussian smearing of 0.15 eV, a Γ-centred 3×3 mesh, and the Coulomb kernel cut off across the vacuum. The PAW files are Mo_sv, Si_GW, H and Cl_GW. Each energy is the difference of two self-consistent total energies, with and without the hole (ΔSCF). The hole is spherical and has no spin, and the rest of the core is frozen. The runs have no spin. The electron goes to the Fermi level. Our own classical correction, for a charge and its mirror image with the calculated dipole, takes out the repulsion of the hole's periodic images. Charges are Bader's, from critic2, and count the hole's own. They're only a rough guide to a shift, since a hole makes its atom's basin swell, and the border between two atoms of one element moves easily. So a species' gain of Bader electrons overstates what the hole draws from the slab, most of all where its atom is bonded to the surface. A bond here is a distance within about 0.4 Å of the sum of two covalent radii. For H that is 0.3 Å, so a line's fragment may be named without an H that bridges to the surface.", "scale": "The calculation gives only differences, so each functional is made to match one measured line of each element, which no shift depends on: Si 2p3/2 at 107.1 eV in SiH4 gas (our estimate from the 107.3 eV that Ozaki et al., 2016 give for Si 2p, which we take for the doublet's centre); Cl 2p3/2 at 207.39 eV in HCl gas (as given by Beach, 1985); Mo 3d5/2 at 227.9 eV from the Fermi level in molybdenum (as given by the X-Ray Data Booklet).", "known_errors": "Our lab check was on faces of metals, clean and with atoms or small molecules. r²SCAN missed 19 measured shifts of the substrate's own top atoms by 0.07 eV on average, or 20% of their mean size (RPBE by 0.06 eV and PBEsol by 0.06 eV), and by 0.1 at most, and had the right sign in 15 of the 15 of 0.2 eV or more. It missed 34 binding energies by 0.20 eV on average, or 0.05% (RPBE by 0.26 eV and PBEsol by 0.27 eV), and by 0.7 at most. In a change of those from one species or surface to another it missed by 0.29 eV, or 23% of the changes' mean size. That met our own marks. It had no case like this one, with such a species on this sort of substrate, so these values' errors may be larger. On the molecules by which we chose the PAW files, r²SCAN's shifts differed on average from those of all-electron PySCF, whose whole core relaxes, by 0.18 eV for Si (7%; 6 molecules; 0.11 eV in the final-state part alone), 0.09 eV for Cl (3%; 7 molecules; 0.03 eV in the final-state part alone) and 0.17 eV for Mo (3%; 4 molecules; 0.04 eV in the final-state part alone). In tests on Al, Cu or Ru, a line moved by 0.02 eV on average and 0.07 at most with the holes twice as far apart, at the same coverage (6 holes, in PBEsol); by 0.01 eV on average and 0.02 at most with a finer k-mesh (6 holes, in PBEsol); by 0.04 eV on average and 0.14 at most with a cutoff of 600 eV and exact projectors (6 holes, in r²SCAN). At the top of a tall species the holes' distance moved one by 0.11 eV. No thicker slab of a metal was tested. No shift of a surface species from a free molecule was checked against measurements, and such a one also has the error of the face's vacuum level. The lines are for this coverage, and include the field of the species in the other cells. In three PBEsol tests outside metals, a quarter of the coverage moved a line by 0.14 to 0.37 eV, or 14 to 27% of the species' change to the vacuum level. A line also depends on its structure: bonds 0.02 Å shorter moved one molecule's Hf 4f by 0.22 eV.", "not_calculated": "The lines of 1 further sort of atom in or beside the species.", "substrate": {"about": "Its own lines are of a hole in a supercell of 64 atoms of the bulk crystal, at the slab's calculated lattice. The scales' crystals have lattices of their own, so even a pure metal's line can differ a little from the one that sets its scale.", "binding_energy_eV": {"Mo 3d5/2": {"r²SCAN": 227.9, "RPBE": 227.9, "PBEsol": 227.9}}, "clean_face's_work_function_eV": {"r²SCAN": 4.63, "RPBE": 4.45, "PBEsol": 4.74}, "work_function_with_the_species_in_r²SCAN_eV": 4.5}, "lines": [{"line": "Si 2p3/2", "atom": "Si1", "which_is": "Si in SiH2, bonded to 2 H, and to 4 Mo of the surface", "atoms_like_it_with_itself": 1, "bond_lengths_ang": {"H": [1.49, 1.71], "surface Mo": [2.47, 2.47, 2.76, 2.91]}, "height_over_the_clean_face's_outermost_heavy_atom_ang": 1.9, "binding_energy_eV": {"r²SCAN": 99.11, "RPBE": 99.2, "PBEsol": 99.29}, "shifts": [{"from": "free SiH2Cl2's Si bonded to 2 H and 2 Cl", "eV": {"r²SCAN": -5.11, "RPBE": -5.04, "PBEsol": -4.71}, "initial-state_part_in_r²SCAN_eV": -1.46, "final-state_part_in_r²SCAN_eV": -3.65}], "in_r²SCAN": {"bader_charge_without_and_with_the_hole_e": [0.69, -0.12], "species'_gain_of_bader_electrons_with_the_hole": 1.21, "correction_for_the_hole's_images_already_included_eV": 0.0}}, {"line": "Cl 2p3/2", "atom": "Cl2", "which_is": "Cl, bonded to 3 Mo of the surface", "atoms_like_it_with_itself": 2, "bond_lengths_ang": {"surface Mo": [2.5, 2.52, 2.61]}, "height_over_the_clean_face's_outermost_heavy_atom_ang": 1.9, "binding_energy_eV": {"r²SCAN": 199.36, "RPBE": 199.39, "PBEsol": 199.42}, "shifts": [{"from": "free SiH2Cl2's Cl bonded to Si", "eV": {"r²SCAN": -2.46, "RPBE": -2.55, "PBEsol": -2.29}, "initial-state_part_in_r²SCAN_eV": 0.94, "final-state_part_in_r²SCAN_eV": -3.4}], "in_r²SCAN": {"bader_charge_without_and_with_the_hole_e": [-0.63, -0.11], "species'_gain_of_bader_electrons_with_the_hole": 0.53, "range_of_the_like_atoms'_initial-state_shifts_from_this_one_eV": [0.0, 0.06], "correction_for_the_hole's_images_already_included_eV": -0.01}}, {"line": "Mo 3d5/2", "atom": "Mo3", "which_is": "surface Mo bonded to H and 10 Mo, and to Si of the species", "atoms_like_it_with_itself": 1, "bond_lengths_ang": {"H": [1.83], "Mo": "2.65 to 3.23", "species Si": [2.47]}, "height_over_the_clean_face's_outermost_heavy_atom_ang": 0.0, "binding_energy_eV": {"r²SCAN": 227.63, "RPBE": 227.63, "PBEsol": 227.61}, "shifts": [{"from": "the substrate's own line", "eV": {"r²SCAN": -0.27, "RPBE": -0.27, "PBEsol": -0.28}, "initial-state_part_in_r²SCAN_eV": -0.25, "final-state_part_in_r²SCAN_eV": -0.02}], "in_r²SCAN": {"bader_charge_without_and_with_the_hole_e": [0.13, -0.36], "correction_for_the_hole's_images_already_included_eV": 0.0}}, {"line": "Mo 3d5/2", "atom": "Mo4", "which_is": "surface Mo bonded to 10 Mo, and to Cl and Si of the species", "atoms_like_it_with_itself": 1, "bond_lengths_ang": {"Mo": "2.64 to 3.22", "species Cl": [2.51], "species Si": [2.91]}, "height_over_the_clean_face's_outermost_heavy_atom_ang": 0.1, "binding_energy_eV": {"r²SCAN": 227.87, "RPBE": 227.85, "PBEsol": 227.86}, "shifts": [{"from": "the substrate's own line", "eV": {"r²SCAN": -0.03, "RPBE": -0.04, "PBEsol": -0.04}, "initial-state_part_in_r²SCAN_eV": 0.08, "final-state_part_in_r²SCAN_eV": -0.11}], "in_r²SCAN": {"bader_charge_without_and_with_the_hole_e": [0.28, -0.17], "correction_for_the_hole's_images_already_included_eV": 0.0}}, {"line": "Mo 3d5/2", "atom": "Mo5", "which_is": "surface Mo bonded to 10 Mo, and to 2 Cl of the species", "atoms_like_it_with_itself": 1, "bond_lengths_ang": {"Mo": "2.73 to 3.16", "species Cl": [2.6, 2.61]}, "height_over_the_clean_face's_outermost_heavy_atom_ang": 0.1, "binding_energy_eV": {"r²SCAN": 227.84, "RPBE": 227.82, "PBEsol": 227.83}, "shifts": [{"from": "the substrate's own line", "eV": {"r²SCAN": -0.06, "RPBE": -0.07, "PBEsol": -0.06}, "initial-state_part_in_r²SCAN_eV": 0.17, "final-state_part_in_r²SCAN_eV": -0.23}], "in_r²SCAN": {"bader_charge_without_and_with_the_hole_e": [0.24, -0.17], "correction_for_the_hole's_images_already_included_eV": 0.0}}, {"line": "Mo 3d5/2", "atom": "Mo6", "which_is": "surface Mo bonded to 10 Mo, and to Cl of the species", "atoms_like_it_with_itself": 3, "bond_lengths_ang": {"Mo": "2.66 to 3.14", "species Cl": [2.52]}, "height_over_the_clean_face's_outermost_heavy_atom_ang": 0.0, "binding_energy_eV": {"r²SCAN": 227.77, "RPBE": 227.76, "PBEsol": 227.76}, "shifts": [{"from": "the substrate's own line", "eV": {"r²SCAN": -0.12, "RPBE": -0.14, "PBEsol": -0.13}, "initial-state_part_in_r²SCAN_eV": 0.02, "final-state_part_in_r²SCAN_eV": -0.14}], "in_r²SCAN": {"bader_charge_without_and_with_the_hole_e": [0.12, -0.3], "range_of_the_like_atoms'_initial-state_shifts_from_this_one_eV": [-0.05, 0.03], "correction_for_the_hole's_images_already_included_eV": 0.0}}], "agreement_of_the_functionals": {"shifts_whose_sign_they_agree_on": 4, "shifts_whose_sign_they_disagree_on": 0, "other_shifts_within_0.1_eV_of_zero_in_one_or_more": 2, "their_mean_span": "0.12 eV, or 9% of the shifts' mean size"}, "clean_face's_top_atoms'_binding_energies_in_r²SCAN_eV": ["Mo bonded to 10 Mo, 0.0 Å deep: 227.71", "Mo bonded to 14 Mo, 2.1 Å deep: 228.03"], "structure": {"about": "In Å, with z along the outward normal. The atoms with lines are numbered, and the rest of the species and the slab's nearest atoms follow.", "cell_ang": [[10.891, 0.0, 0.0], [-3.63, 10.268, 0.0], [0.0, 0.0, 20.0]], "atoms": ["Si1 0.00 0.00 0.00", "Cl2 -5.06 -0.44 0.07", "Mo3 -1.06 -1.25 -1.85", "Mo4 -1.84 1.34 -1.80", "Mo5 -4.69 1.37 -1.78", "Mo6 -6.52 -1.18 -1.85", "H -0.01 0.06 1.49", "H -1.24 -1.18 -0.03", "Cl -3.17 2.37 0.08", "Mo 0.80 1.39 -1.88", "Mo -3.71 -1.28 -1.86", "Mo -2.86 3.94 -1.85", "Mo 1.71 -1.19 -1.80", "Mo -5.58 0.06 -4.01", "Mo -1.04 2.64 -3.99", "Mo -1.95 -2.51 -4.05", "Mo -7.41 -2.49 -4.02", "Mo -2.86 0.08 -3.98", "Mo -3.74 2.64 -4.00", "Mo -7.43 1.39 -1.88", "Mo -0.12 0.07 -4.05", "Mo -0.11 -3.82 -1.89", "Mo -5.64 3.95 -1.88", "Mo -5.58 -3.80 -1.90", "Mo -8.29 0.07 -4.01", "Mo 0.77 -2.49 -4.01", "Mo -6.47 2.63 -4.00", "Mo -0.13 3.94 -1.90", "Mo -4.68 -2.49 -4.00", "Mo -2.86 -3.79 -1.90", "Mo -8.31 -3.76 -1.89"]}, "run_times": ["the ground state of a slab in VASP, in PBEsol and then RPBE and then r²SCAN (69 atoms): 2,108 s on 16 vCPUs (AMD EPYC).", "a core hole of a slab in VASP, in PBEsol and then RPBE and then r²SCAN, 6 runs (69 atoms): 2,383 to 4,971 s each on 16 vCPUs (AMD EPYC, Intel Xeon)."]}